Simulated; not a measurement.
{"step": "SiBrCH3* → SiCH3* + Br*", "face": "tetragonal WSi₂(112)", "about": "Part of a network of reactions for the thermal atomic layer deposition of WSi2 on itself. The slab was cut from the crystal at rev-vdW-DF2's lattice (a = 3.226, c = 7.858 Å), and is 8.4 Å thick, with its lowest 57% of atoms held and Si outermost. In rev-vdW-DF2 it had the lowest surface energy of 19 endings of 9 low-index faces that aren't polar, each in its smallest cell, at chemical potentials midway between those of the film's equilibria with its two neighbouring solids. In rev-vdW-DF2's tests of this slab with Cl, CO and an adatom, a finer k-mesh than the energies' moved an energy of adsorption by up to 0.005 eV (0.3%), a wider cell (where the site was the same) by 0.04 eV (2.4%), and more held layers by 0.09 eV (5.5%), where the percentages are of those energies' mean size. Its outer atoms shift off their symmetric places, in patterns that lie within 0.02 eV a cell of one another. The film is taken to be this form of the crystal, though it may grow in another, or be amorphous.", "method": "Plane-wave PAW DFT in our DFT code. rev-vdW-DF2 made the structures and vibrations, from starts that learned potentials proposed, and r²SCAN+rVV10, optB88-vdW and RPBE are single points on those structures. optB88-vdW is close kin to rev-vdW-DF2, so their agreement shows little, and RPBE has no dispersion, so it binds large fragments too weakly. A star marks what is adsorbed. Each fragment is alone in its cell on a clean face, where a film that grows is crowded and rough. Energies are electronic, with no zero-point energy unless they say so. The slab is W24Si60, with its lowest 48 atoms held, in a cell of 1.24 nm² by 25 Å, with a dipole correction. Its k-mesh is 2×2 shifted for structures and 3×3 for energies, which are extrapolated from a Gaussian smearing of 0.2 eV. Each energy had a search for lower electronic states. rev-vdW-DF2's also tested for a magnet, and the other methods have spin only where it found one. Wavenumbers are with the slab held still, so by the reduced mass the stretch of a bond to one of its atoms is too low, by up to about half where that atom is much the lighter. Reactants and products are each at their lowest found, and apart, from runs that aren't among those timed here. Atoms count as bonded within 1.22 times the sum of their covalent radii plus 0.1 Å, and hollows of different stacking aren't told apart.", "search": "The learned potential PET-MAD began 18 scans and 40 guesses with the bonds half made, and refined the lowest, which it also tried at 24 other places. Another learned potential climbed from 32 copies of the lowest tops. DFT tried 2 of the lowest paths, and a lower one may exist. Moves between sites and conformers are taken to be faster than the step. One calculator jumped between all these structures, which is the likely cause of any warning on its trajectory's energy.", "known_errors": ["Against 15 barriers of small molecules on Ru, Rh, Ir and NiAl, derived from measurements (three are those of functionals that match molecular beams, one of them RPBE), the mean absolute error was 0.41 eV (46% of the mean size) in rev-vdW-DF2, 0.50 (55%) in r²SCAN+rVV10, 0.35 (39%) in optB88-vdW and 0.16 (18%) in RPBE. On average rev-vdW-DF2 put the 7 from the gas 0.56 eV (77%) too low, the 5 splittings on the surface 0.29 eV (31%) too low and the 3 recombinations 0.28 eV (22%) too high. In rev-vdW-DF2, 29 differences between them of over 0.2 eV (0.87 on average) were 58% off, and 86% had the right sign. So rev-vdW-DF2 missed our pass mark (0.2 eV and 25%, with differences under 50% off and 85% right in sign). RPBE met it. Trends between faces are barely tested. No measured case had a halogen, a precursor or a large ligand, or was on Mo or a silicide.", "A random 162 steps were searched again on PET-MAD alone, about three times as hard and from another seed. In rev-vdW-DF2 its top was over 0.1 eV lower (about 14% of a typical barrier) in 24, and that much higher in 11. Only 10 of the lower ones were converged saddles that lead to the products, and those were at most 0.5 eV lower.", "As a test of the program alone, VASP made r²SCAN+rVV10 single points on the same structures for 1099 steps of smaller fragments without spin. Its barriers differed from our DFT code's by a mean 0.004 eV (0.6% of their mean size), and by at most 0.03."], "outcome": "The top is a saddle that was converged on DFT's forces, with a negative curvature along its mode. DFT relaxations from its two sides gave the structures before and after it. Those could stop at 0.05 eV/Å, so either may be a shelf and no true minimum.", "top_above_the_reactants_eV": {"rev-vdW-DF2": 0.21, "r²SCAN+rVV10": 0.25, "optB88-vdW": 0.23, "RPBE": 0.23, "range": "0.04 eV, 17% of their mean size (0.04 eV without RPBE)"}, "reaction_energy_eV": {"rev-vdW-DF2": -0.28, "r²SCAN+rVV10": -0.33, "optB88-vdW": -0.27, "RPBE": -0.41, "range": "0.14 eV, 43% of their mean size (0.06 eV without RPBE)", "signs": "agree"}, "rates": {"about": "By transition-state theory, at kT/h over the highest in free energy of the top and the two sides, with no tunnelling, diffusion or count of equivalent paths. Where two fragments meet, a constant is per site, and is to be multiplied by both coverages. The adsorbate's atoms vibrate harmonically on a rigid slab, with imaginary modes and those under 50 cm⁻¹ raised to that, which understates the entropy of what is loosely bound.", "°C": [200, 300, 400], "forward": {"rev-vdW-DF2_zero_point_change_to_the_top_eV": -0.01, "rev-vdW-DF2_prefactor_over_the_top_at_300_°C_per_s": "2.0e+12", "log10_rate_constant_per_s": {"rev-vdW-DF2": [10.2, 10.6, 10.8], "r²SCAN+rVV10": [9.7, 10.2, 10.5], "optB88-vdW": [9.9, 10.4, 10.7], "RPBE": [10.0, 10.4, 10.7], "range": [0.5, 0.4, 0.3], "range_without_RPBE": [0.5, 0.4, 0.3]}}, "backward": {"rev-vdW-DF2_zero_point_change_to_the_top_eV": 0.0, "rev-vdW-DF2_prefactor_over_the_top_at_300_°C_per_s": "1.2e+12", "log10_rate_constant_per_s": {"rev-vdW-DF2": [7.0, 7.9, 8.5], "r²SCAN+rVV10": [5.9, 7.0, 7.7], "optB88-vdW": [6.8, 7.8, 8.4], "RPBE": [5.4, 6.5, 7.4], "range": [1.6, 1.4, 1.1], "range_without_RPBE": [1.1, 0.9, 0.8]}}}, "in_rev-vdW-DF2": {"apart": {"SiBrCH3*": "Si to 1 Si and 1 W", "Br*": "Br to 1 Si", "SiCH3*": "Si to 2 Si and 1 W"}, "along_the_path": {"before": {"eV_against_the_top_on_the_structures_mesh": -0.08, "parting_Si5–Br6_Å": 2.32, "bonded": "Si to 1 Si and 1 W"}, "top": {"eV_against_the_top_on_the_structures_mesh": 0.0, "parting_Si5–Br6_Å": 2.43, "bonded": "Si to 2 Si and 1 W; Br to 1 Si"}, "after": {"eV_against_the_top_on_the_structures_mesh": -0.63, "parting_Si5–Br6_Å": 3.77, "bonded": "Si to 2 Si and 1 W; Br to 1 Si"}}, "at_the_top": {"bonds_to_the_slab_Å": {"Si5–Si(s)": [2.36, 2.78], "Si5–W(s)": [2.53], "Br6–Si(s)": [2.9]}, "own_bonds_Å": {"C1–H2": 1.1, "C1–H3": 1.1, "C1–H4": 1.1, "C1–Si5": 1.89, "Si5–Br6": 2.43}, "bader_charge_e": -0.13, "bader_charges_e": {"C1": -0.71, "H2": 0.02, "H3": 0.03, "H4": 0.03, "Si5": 1.07, "Br6": -0.58}, "work_function_eV": {"clean": 4.63, "with_it": 4.56}, "d_band_centre_of_the_bonded_atoms_when_clean_eV": -0.31, "largest_move_of_a_slab_atom_Å": 0.38, "wavenumbers_cm-1": "33i 51 92 98 144 210 220 254 306 672 751 772 1223 1387 1394 2934 3015 3027", "structure_Å": "C1 0.00 0.00 2.56; H2 0.05 1.09 2.41; H3 -1.05 -0.32 2.47; H4 0.36 -0.24 3.57; Si5 1.06 -0.92 1.29; Br6 1.12 -3.05 2.45; W(s) 0.92 -1.45 -1.18; Si(s) 0.10 0.93 -0.55; Si(s) 3.00 -0.06 0.25; Si(s) -0.29 -3.32 -0.07"}}, "run_times": ["a search for a fragment's poses with the learned potential PET-MAD (90 atoms): 359 s on 16 vCPUs (AMD EPYC).", "a search for a step's saddles with the learned potential PET-MAD (90 atoms): 340 s on 16 vCPUs (AMD EPYC).", "rev-vdW-DF2 search for a saddle and its ends in our DFT code, with the learned potential PET-MAD choosing the steps (90 atoms): 363 s on 16 vCPUs (AMD EPYC).", "rev-vdW-DF2 relaxation of a slab in our DFT code (84 atoms): 26 s on 16 vCPUs (AMD EPYC).", "rev-vdW-DF2 single point on a slab in our DFT code, with a search for lower electronic states, 3 runs (84 to 90 atoms): 16 to 303 s each on 16 vCPUs (AMD EPYC).", "r²SCAN+rVV10 single point on a slab in our DFT code, with a search for lower electronic states, 2 runs (84 to 90 atoms): 82 to 102 s each on 16 vCPUs (AMD EPYC).", "optB88-vdW single point on a slab in our DFT code, with a search for lower electronic states, 2 runs (84 to 90 atoms): 29 to 38 s each on 16 vCPUs (AMD EPYC).", "RPBE single point on a slab in our DFT code, with a search for lower electronic states, 2 runs (84 to 90 atoms): 19 to 31 s each on 16 vCPUs (AMD EPYC).", "searches for saddles and their ends with a learned potential, and not DFT (90 atoms): 24 s on one shared H100.", "rev-vdW-DF2 force constants of an adsorbate by finite differences in our DFT code (90 atoms): 600 s on 16 vCPUs (Intel Xeon)."]}